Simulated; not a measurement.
{"formula": "FeVO4", "space_group": "P-1", "property": "refractive index and optical absorption", "method": {"name": "r²SCAN+U+rVV10 by independent particles, moved to HSE06's gap, without excitons, local fields, phonons or spin–orbit coupling", "program": "dft", "known_error": "We have no test on magnets, and in our tests on 54 other crystals with direct gaps over 1.2 eV, it missed the refractive index measured below the gap by 3% on average."}, "notes": ["In a magnet one shift for all transitions is crude, and those within an ion's own shell, which colour many such crystals, are missing.", "The onsets share the error of HSE06's gap. In our tests on 44 magnetic insulators of 3d metals, HSE06 missed the measured gap, mostly an edge of absorption, by 0.7 eV on average, and was usually too wide.", "The remaining notes are on the crystal's structure and ground state.", "In our tests on oxides, the gap in r²SCAN with a U missed measured ones by 0.5 eV on average, and was about as often too wide as too narrow.", "r²SCAN+U+rVV10 can choose the wrong magnetic order, or give one to a crystal that really has none."], "caution": "The crystal's structure or ground state is in some doubt; see the notes after the results.", "values": {"refractive_index_at_long_wavelengths": 2.25, "electronic_permittivity": 5.05, "refractive_index_at_589_nm": 2.36, "refractive_index_at_589_nm_by_polarisation": {"at 47° from a": 2.29, "at 36° from b": 2.35, "at 36° from c": 2.43}, "birefringence_at_long_wavelengths": 0.125, "birefringence_at_589_nm": 0.144, "abbe_number": 15, "onset_of_direct_absorption_at_1_per_μm_eV": 3.54, "onset_above_band_gap_eV": 0.08, "onset_of_direct_absorption_at_10_per_μm_eV": 3.72, "direct_absorption_at_589_nm_per_μm": 0, "efficiency_of_an_ideal_solar_cell_0.5_μm_thick_by_direct_absorption_percent": 1.1}, "structure": {"cell": {"a": 4.884, "b": 5.132, "c": 5.929, "alpha": 89.75, "beta": 72.55, "gamma": 80.79}, "sites": [["Fe", "2i", 0.0142, 0.2467, 0.3507], ["V", "2i", 0.3624, 0.1918, 0.7758], ["O", "2i", 0.2119, 0.3873, 0.5825], ["O", "2i", 0.238, 0.9065, 0.7982], ["O", "2i", 0.256, 0.8884, 0.3458], ["O", "2i", 0.265, 0.334, 0.0499]], "relaxed_in": "r²SCAN+U+rVV10 (U = 2.5 eV on Fe and 1 eV on V)", "starting_structure": "a calculated one from the Alexandria database"}, "ground_state": {"method": "r²SCAN+U+rVV10", "program": "dft", "energy_above_hull_meV_per_atom": 6, "magnetic_order": "antiferromagnetic"}, "notes_on_the_results": {"notes": ["Every transition is moved up by 0.98 eV, which makes the least direct gap 3.53 eV, as in HSE06. The band gap in HSE06 is 3.46 eV, and without phonons nothing is absorbed between the two.", "The transition across r²SCAN+U+rVV10's least direct gap is weak: its Kane energy 2|p|²/m is 0.05 eV, as a mean over polarisations. No transition at that point up to 3.0 eV higher has a mean Kane energy of 1 eV.", "Some polarisation reaches 1 per μm at 3.53 eV, and at 3.64 eV all of them do, a spread of 0.11 eV. The first polarisation lies at 34° from c and the last at 19° from b, 87° apart.", "Up to 11 eV, the mean ε₂, smoothed by 0.1 eV, has peaks of 6.2 at 5.3 eV and 6.3 at 7.1 eV.", "The remaining notes are on the crystal's structure and ground state.", "The crystal's relaxation began in space group P2_1/c with 24 atoms in the primitive cell, and didn't keep that symmetry.", "The crystal's strongest bonds, judged by their lengths, formed layers before its relaxation, and now form a three-dimensional network.", "The crystal lies 6 meV per atom above another structure of this formula, a measured one (COD 1544379) in space group Cmcm."]}, "run_times": {"this_property": ["HSE06 single point with band energies (24 atoms, 36 k-points, bands at 10 k-points, spin-polarised): 97 s on 16 vCPUs (Intel Xeon).", "r²SCAN+U+rVV10 single point with independent-particle optics (24 atoms, 168 k-points, 84-point k-mesh for the optics, 211 bands, k·p interpolation between the k-points, spin-polarised): 68 s on 16 vCPUs (AMD EPYC).", "r²SCAN+U+rVV10 single point with independent-particle optics (24 atoms, 168 k-points, 1 k-point for the optics, 76 empty bands, spin-polarised): 3.4 min on 16 vCPUs (Intel Xeon).", "Together these used 98 vCPU-minutes."]}}